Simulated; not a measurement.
{"formula": "Ba5SrTe6", "space_group": "C2/m", "property": "phonon spectrum", "method": {"name": "harmonic phonons by finite displacements in r²SCAN+rVV10", "program": "The DFT code for the forces and phonopy 4.13 for the interpolation, with our own scripts for the force constants and sums", "known_error": "In our tests of r²SCAN on insulators without moments, the highest optical frequency at Γ, without any longitudinal shift, was typically 1.3% from the measured one (91 crystals) and the entropy at 298 K 1.2% (62), with nine in ten within about 6 and 4%, but one soft polar mode was 30% too low."}, "notes": ["The force constants are from frozen waves at 6 distinct wavevectors, on a superlattice that is at least 17 Å across.", "The LO–TO splitting is from Born charges and ε∞ found by perturbation theory with r²SCAN.", "The optical frequencies at Γ are without the shift of the longitudinal modes.", "The sums over the modes are given whether or not the crystal survives to each temperature, and leave out anharmonicity and thermal expansion.", "An instability between the calculated wavevectors could be missed, as could a weak one to a uniform strain.", "The Debye temperature is that of a Debye spectrum with the same mean frequency, and can lie far from the usual one, which rests on the sound waves.", "The dispersion's lines are in the reciprocal axes of the conventional cell, and run from Γ up to the wave that doubles the primitive cell. A point with * is interpolated, which is least sure for the lowest branches, and can make a real mode imaginary. At ζ = 0 the longitudinal modes have their shift for that direction.", "Wavevectors q are in the reciprocal axes of the conventional cell. After ≡ comes the shortest equivalent one.", "The values leave out spin–orbit coupling.", "The remaining notes are on the crystal's structure and ground state.", "The gap in r²SCAN+rVV10 is typically 20 to 30% too narrow, by our tests.", "With spin–orbit coupling a gap in r²SCAN+rVV10 is usually too narrow, so it needn't be nearer the real one than the gap without."], "values": {"has_imaginary_modes": false, "highest_frequency_cm-1": 145, "optical_frequencies_at_gamma_cm-1": [58, 59, 60, 61, 63, 64, 65, 68, 76, 76, 79, 81, 86, 87, 88, 88, 90, 92, 92, 95, 99, 100, 102, 103, 105, 107, 107, 108, 108, 110, 110, 111, 122], "highest_longitudinal_frequency_at_gamma_cm-1": 145, "frequencies_at_zone_boundary_cm-1": {"q = (1, 0, 0) ≡ (0, 1, 0)": [33, 34, 43, 43, 54, 56, 60, 62, 64, 64, 68, 68, 70, 76, 76, 79, 81, 88, 89, 90, 92, 92, 97, 101, 101, 104, 105, 106, 107, 108, 109, 111, 111, 122, 128, 135], "q = (1/2, 1/2, 0)": [36, 38, 49, 52, 52, 54, 56, 58, 65, 69, 70, 72, 73, 74, 75, 78, 79, 81, 87, 96, 97, 99, 99, 100, 102, 103, 104, 105, 105, 105, 110, 110, 112, 115, 127, 132], "q = (1/2, 1/2, 1/2)": [41, 42, 43, 44, 46, 46, 48, 49, 65, 66, 69, 76, 76, 77, 78, 83, 84, 84, 85, 93, 96, 96, 100, 100, 101, 102, 103, 106, 108, 108, 108, 110, 114, 122, 123, 126], "q = (1, 0, 1/2) ≡ (0, 1, 1/2)": [42, 42, 44, 44, 53, 55, 56, 56, 57, 58, 65, 69, 75, 77, 84, 86, 89, 89, 90, 90, 94, 94, 98, 100, 100, 103, 104, 104, 105, 105, 112, 115, 115, 117, 118, 121], "q = (0, 0, 1/2)": [45, 45, 46, 46, 58, 59, 60, 61, 61, 62, 64, 65, 65, 68, 83, 84, 87, 88, 88, 90, 94, 94, 97, 97, 101, 101, 102, 106, 106, 108, 109, 110, 110, 111, 136, 140]}, "dispersion_cm-1": {"(ζ, 0, 0)": {"ζ = 0": [0, 0, 0, 58, 59, 60, 61, 63, 64, 65, 68, 76, 76, 79, 81, 86, 87, 89, 89, 90, 92, 92, 95, 99, 100, 102, 105, 107, 107, 108, 108, 110, 110, 111, 122, 145], "ζ = 1/2*": [42, 42, 46, 46, 54, 56, 57, 59, 60, 62, 65, 65, 68, 77, 85, 85, 88, 88, 90, 90, 94, 94, 97, 99, 101, 102, 104, 105, 106, 107, 108, 110, 114, 116, 119, 138], "ζ = 1": [33, 34, 43, 43, 54, 56, 60, 62, 64, 64, 68, 68, 70, 76, 76, 79, 81, 88, 89, 90, 92, 92, 97, 101, 101, 104, 105, 106, 107, 108, 109, 111, 111, 122, 128, 135]}, "(0, ζ, 0)": {"ζ = 0": [0, 0, 0, 58, 59, 60, 61, 63, 64, 65, 68, 76, 76, 79, 81, 86, 88, 88, 89, 90, 92, 92, 95, 99, 100, 103, 105, 106, 107, 108, 108, 109, 110, 111, 122, 145], "ζ = 1/2*": [17, 29, 36, 48, 50, 57, 58, 60, 65, 68, 70, 72, 72, 75, 80, 81, 87, 89, 89, 90, 91, 93, 100, 101, 101, 102, 104, 106, 107, 108, 109, 111, 115, 116, 118, 142], "ζ = 1": [33, 34, 43, 43, 54, 56, 60, 62, 64, 64, 68, 68, 70, 76, 76, 79, 81, 88, 89, 90, 92, 92, 97, 101, 101, 104, 105, 106, 107, 108, 109, 111, 111, 122, 128, 135]}, "(0, 0, ζ)": {"ζ = 0": [0, 0, 0, 58, 59, 60, 61, 64, 64, 65, 69, 76, 76, 79, 81, 86, 87, 88, 89, 90, 92, 92, 95, 99, 102, 102, 105, 106, 107, 108, 108, 110, 110, 110, 121, 145], "ζ = 1/4*": [24, 24, 32, 59, 59, 60, 60, 62, 64, 64, 65, 67, 68, 83, 84, 85, 88, 88, 89, 90, 92, 93, 94, 95, 100, 102, 104, 106, 107, 107, 108, 109, 110, 112, 129, 144], "ζ = 1/2": [45, 45, 46, 46, 58, 59, 60, 61, 61, 62, 64, 65, 65, 68, 83, 84, 87, 88, 88, 90, 94, 94, 97, 97, 101, 101, 102, 106, 106, 108, 109, 110, 110, 111, 136, 140]}}, "density_of_states": {"bin_width_cm-1": 10, "percent_of_modes": [0, 0, 1, 3, 7, 9, 11, 10, 11, 13, 23, 7, 3, 2, 0]}, "mean_frequency_cm-1": 84, "mean_frequency_by_element_cm-1": {"Ba": 82, "Sr": 96, "Te": 83}, "debye_temperature_of_the_mean_frequency_K": 161, "widest_gap_cm-1": 0, "zero_point_energy_meV_per_atom": 15.6, "vibrational_free_energy_meV_per_atom": {"50 K": 14, "100 K": 5, "200 K": -28, "298 K": -73, "600 K": -257, "1000 K": -561}, "vibrational_entropy_J_per_K_mol_atoms": {"50 K": 9.9, "100 K": 23.2, "200 K": 39.3, "298 K": 49.1, "600 K": 66.4, "1000 K": 79.1}, "isochoric_heat_capacity_J_per_K_mol_atoms": {"50 K": 15.6, "100 K": 21.9, "200 K": 24.1, "298 K": 24.6, "600 K": 24.9, "1000 K": 24.9}, "isochoric_specific_heat_at_298_K_J_per_g_K": 0.192, "mean_on_site_force_constant_N_per_m": {"Ba": 61, "Sr": 51, "Te": 57}, "rms_displacement_along_one_axis_at_298_K_Å": {"Ba": 0.114, "Sr": 0.118, "Te": 0.115}, "rms_displacement_along_one_axis_at_0_K_Å": {"Ba": 0.042, "Sr": 0.047, "Te": 0.042}, "rms_displacement_by_axis_at_298_K_Å": {"Ba": {"a": 0.115, "b": 0.114, "c": 0.114}, "Sr": {"a": 0.119, "b": 0.118, "c": 0.119}, "Te": {"a": 0.115, "b": 0.115, "c": 0.115}}}, "structure": {"cell": {"a": 8.526, "b": 14.764, "c": 8.524, "beta": 109.49}, "sites": [["Ba", "2a", 0, 0, 0], ["Ba", "4g", 0, 0.3319, 0], ["Ba", "4h", 0, 0.1662, 0.5], ["Sr", "2d", 0, 0.5, 0.5], ["Te", "4i", 0.2563, 0, 0.7464], ["Te", "8j", 0.2447, 0.337, 0.7453]], "relaxed_in": "r²SCAN+rVV10", "starting_structure": "a calculated one from the Alexandria database"}, "ground_state": {"method": "r²SCAN+rVV10", "program": "dft", "energy_above_hull_meV_per_atom": 6, "magnetic_order": "none"}, "notes_on_the_results": {"notes": ["The zone's boundary is listed only where a wave doubles the cell. The softest mode there has 53% of its kinetic energy on Ba and 47% on Te.", "The spectrum has no gap wider than 6 cm⁻¹."]}, "run_times": {"this_property": ["r²SCAN+rVV10 single point, 99 runs: from 12 s (12 atoms, 4×4×4 k-mesh) to 67 s (24 atoms, 32 k-points) on 16 vCPUs (AMD EPYC), summing to 50 min.", "r²SCAN DFPT permittivity and Born charges with their ground state (12 atoms, 36 k-points, further k-points of its own for the field's response): 47 s on 16 vCPUs (AMD EPYC).", "phonopy, phonon spectrum and thermal properties from given force constants (12 atoms): 2 s on 4 vCPUs (AMD EPYC).", "phonopy, phonon density of states from given force constants (12 atoms): 2 s on 4 vCPUs (AMD EPYC).", "phonopy, phonon dispersion from given force constants (12 atoms): 2 s on 4 vCPUs (AMD EPYC).", "Together these used 14 vCPU-hours."]}}